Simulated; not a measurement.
{"formula": "Tl2Sc2SnSe6", "space_group": "C2/m", "property": "effective masses", "method": {"name": "r²SCAN+rVV10 without spin–orbit coupling or phonons, as the bare bands' conductivity masses, averaged over each edge's carriers at 300 K", "program": "The DFT code and BoltzTraP2 26.3.1"}, "notes": ["A carrier's mass is the harmonic mean over directions.", "The distance to the next band is the least at one k-point, among the states within 0.1 eV of the edge.", "Spin–orbit coupling on its heavy atoms can change the masses markedly.", "Coordinates of k are in the reciprocal axes of the conventional cell."], "caution": "Some of these results are doubtful; see the notes after them.", "structure": {"cell": {"a": 6.732, "b": 11.724, "c": 8.087, "beta": 106.59}, "sites": [["Tl", "4g", 0, 0.168, 0], ["Sc", "4h", 0, 0.3302, 0.5], ["Sn", "2c", 0, 0, 0.5], ["Se", "4i", 0.265, 0, 0.3048], ["Se", "8j", 0.2365, 0.1645, 0.6978]], "relaxed_in": "r²SCAN+rVV10", "starting_structure": "a calculated one from the Alexandria database"}, "values": {"electron_mass_mₑ": 0.63, "electron_masses_by_direction_mₑ": {"at 2° from a": 0.42, "along b": 0.48, "at 2° from the normal to the ab plane": 3.5}, "electron_density_of_states_mass_mₑ": 1.3, "effective_density_of_conduction_states_at_300_K_per_cm3": 3.8e+19, "conduction_bottom_at": "near k = (0.65, 0, −0.52)", "distance_to_the_next_conduction_band_eV": 1.46, "hole_mass_mₑ": 0.49, "hole_masses_by_direction_mₑ": {"at 6° from the normal to the ab plane": 0.23, "at 6° from a": 0.73, "along b": 2.4}, "hole_density_of_states_mass_mₑ": 0.97, "effective_density_of_valence_states_at_300_K_per_cm3": 2.4e+19, "valence_top_at": "near k = (0, 0.2, 0.5)", "distance_to_the_next_valence_band_eV": 0.49}, "ground_state": {"method": "r²SCAN+rVV10", "program": "dft", "energy_above_hull_meV_per_atom": 33, "magnetic_order": "none"}, "notes_on_the_results": {"notes": ["The gap of these bands, 0.28 eV, is well under HSE06's with spin–orbit coupling, 0.55, so a light band's mass is probably too light.", "The remaining notes are on the crystal's structure and ground state.", "In r²SCAN+rVV10, a gap as narrow as this crystal's is often half the real one, or less."], "on_the_method": {"known_error": "These bands' gap is far from HSE06's, which our tests don't cover, and a light band's mass can then be off by a factor of two or more."}}, "run_times": {"this_property": ["r²SCAN+rVV10 single point with band energies, 6 runs (11 atoms, 80 k-points): from 5 s (bands at 55 k-points) to 35 s (bands at 275 k-points) on 16 vCPUs, summing to 2.2 min.", "r²SCAN+rVV10 single point with band energies (11 atoms, 80 k-points, bands at 1 k-point): 18 s on 4 vCPUs (Intel Xeon).", "BoltzTraP2, band interpolation and Boltzmann transport (11 atoms, 2 bands, 604 irreducible k-points): 23 s on 4 vCPUs (AMD EPYC).", "Together these used 37 vCPU-minutes."]}}